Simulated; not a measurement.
{"formula": "ScZrP", "space_group": "P-62m", "property": "plasma frequency and Fermi velocity", "method": {"name": "r²SCAN", "program": "The DFT code and BoltzTraP2 26.3.1", "known_error": "In our tests on 28 metals, its plasma frequencies missed the measured ones by 13% in the median and were mostly too high, most of all in the magnets Fe and FeSn, at 1.7 and 2.6 times the measured."}, "notes": ["BoltzTraP2 interpolated the bands from 120 irreducible k-points. The sums over the Fermi surface are at 300 K, without spin–orbit coupling. The plasma frequency is Drude's, unscreened. All electrons are taken to have one mean free path λ, which isn't calculated. Correlations that make electrons heavier are left out."], "values": {"plasma_frequency_eV": 2.81, "rms_fermi_velocity_1e5_m_per_s": 3.1, "resistivity_times_mean_free_path_1e-16_ohm_m2": 21.1, "lowest_plasma_frequency_eV": 1.84, "highest_plasma_frequency_eV": 4.11, "resistivity_times_mean_free_path_along_best_axis_1e-16_ohm_m2": 9.89, "resistivity_times_mean_free_path_along_worst_axis_1e-16_ohm_m2": 48.4}, "structure": {"cell": {"a": 7.161, "c": 3.695}, "sites": [["Sc", "3f", 0.2539, 0, 0], ["Zr", "3g", 0.591, 0, 0.5], ["P", "1b", 0, 0, 0.5], ["P", "2c", "1/3", "2/3", 0]], "relaxed_in": "r²SCAN", "starting_structure": "a calculated one from the Alexandria database"}, "ground_state": {"method": "r²SCAN", "program": "dft", "energy_above_hull_meV_per_atom": 18, "magnetic_order": "none"}, "notes_on_the_results": {"notes": ["The plasma frequency is 1.84 eV in the ab plane and 4.11 along c, with a root mean square of 2.81. On their own k-mesh, these sums have 0.57 states per eV and atom at the Fermi level.", "The resistivity times λ is 48.4 × 10⁻¹⁶ Ω m² in the ab plane and 9.89 along c, with a harmonic mean of 21.1."]}, "run_times": {"this_property": ["r²SCAN single point with band energies, 2 runs (9 atoms, 396 k-points): 16 s (bands at 56 k-points) and 22 s (bands at 120 k-points) on 4 vCPUs (AMD EPYC).", "r²SCAN single point with band energies (9 atoms, 396 k-points, bands at 320 k-points): 14 s on 16 vCPUs (AMD EPYC).", "BoltzTraP2, band interpolation and Boltzmann transport, 2 runs (9 atoms, 5 bands): 4 s (56 irreducible k-points) and 4 s (120 irreducible k-points) on 4 vCPUs (AMD EPYC).", "Together these used 6.8 vCPU-minutes."]}}